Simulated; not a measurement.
{"formula": "Zr3NiO", "space_group": "Cmcm", "property": "surface energy and work function", "of": {"face": "(0 0 1)", "terminations": ["O, with Zr at 0.52 Å beneath it as cut", "Zr, with ZrNi at 1.68 Å beneath it as cut"]}, "method": {"name": "r²SCAN on a slab", "program": "dft", "known_error": "In our r²SCAN tests, work functions were 0.2 eV too low on average and up to 0.7 (37 faces of 16 crystals), and five elements' mean surface energies within 21% of measurement; compounds' are untested."}, "notes": ["The slab has no spin, so any moment that Ni would take up at the face is left out.", "The surface stress is rough: in our test on one face of a metal, it went from 0.8 to 1.9 N/m with the mesh and the thickness.", "The cut breaks 38.4 Zr–Zr (3.14 to 3.28 Å), 16.4 Zr–O (2.29 to 2.31 Å) and 11.0 Zr–Ni (3.02 Å) bonds per nm², for the two new faces together.", "The slab's two sides differ, so its energy and stress are their means, and any pair of numbers is in the order of the terminations.", "The slab is bare and stoichiometric. A learned potential (PET-OMat) chose its cut and starting positions, from which r²SCAN relaxed it, with its middle held. A reconstruction may have been missed, and no other thickness was tried."], "values": {"mean_surface_energy_J_per_m2": 1.86, "work_function_eV": [3.22, 3.09], "mean_tensile_surface_stress_averaged_over_directions_N_per_m": 0.0, "outer_atoms_move_out_from_slab_middle_A": [{"O": -0.25}, {"Zr": -0.2}]}, "structure": {"cell": {"a": 3.334, "b": 10.944, "c": 8.79}, "sites": [["Zr", "4c", 0, 0.0658, 0.25], ["Zr", "8f", 0, 0.3649, 0.0595], ["Ni", "4c", 0, 0.7558, 0.25], ["O", "4a", 0, 0, 0]], "relaxed_in": "r²SCAN", "starting_structure": "a calculated one from the Materials Project", "slab": {"atoms": 20, "thickness_A": 17.6, "surface_cell": {"a": 3.33, "b": 5.72, "gamma": 73.1}}}, "ground_state": {"method": "r²SCAN", "program": "dft", "energy_above_hull_meV_per_atom": 0, "magnetic_order": "none"}, "notes_on_the_results": {"notes": ["Another cut of this face gives 1.87 J/m²."]}, "run_times": {"this_property": ["The learned potential PET-OMat, first guess at the structure, which DFT may not use (10 atoms): 9 s on 4 vCPUs (AMD EPYC).", "The learned potential PET-OMat, screening and relaxations of candidate slabs, 3 runs (at most 112 atoms): from 30 s (1 face) to 2.6 min (14 faces) on 16 vCPUs, summing to 4.4 min.", "r²SCAN relaxation in a fixed cell, 6 runs (cell with vacuum): from 61 s (30 atoms, 55 k-points, 5 steps) to 4.4 min (60 atoms, 22 k-points, 6 steps) on 16 vCPUs (AMD EPYC), summing to 14 min.", "r²SCAN single point, 12 runs: from 27 s (10 atoms, 1,360 k-points) to 3.1 min (60 atoms, 51 k-points, cell with vacuum) on 16 vCPUs (AMD EPYC), summing to 15 min.", "Together these used 8.8 vCPU-hours.", "These runs were for 6 cuts of its faces together."]}}